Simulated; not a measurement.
{"formula": "Hf4CuSi3", "space_group": "Pmm2", "property": "relaxed structure and formation energy", "method": {"name": "r²SCAN", "program": "dft", "known_error": "On alloys and other crystals with few anions or none in our tests, it missed measured formation enthalpies by 0.05 eV per atom and volumes by 1.5% on average. Its competing phases and elements may have used any of our builds. Put on one zero, their energies agreed within 0.13 meV per atom in nine of ten, but about one magnetic run in fifty ended in another state."}, "notes": ["A learned potential took the relaxation's first steps, and DFT finished it. No distortion of lower symmetry was looked for, except any that an order of spins or orbitals brings, so the crystal may be unstable against one.", "The values with spin–orbit coupling rest on a further run, with no atom moved. All the others leave it out.", "The hull is built from a list of measured and predicted phases of these elements, in the same method. Most of those were relaxed by a learned potential and then loosely by DFT, which in a few left the potential's cell as it was.", "In our tests the cohesive energies of 22 transition metals missed by 0.4 eV per atom on average, and a compound carries its elements' errors in proportion.", "The states at the Fermi level are averaged over about 0.1 eV.", "A label such as Hf1 counts that element's sites, in the structure's order.", "The formation energy is relative to hcp Hf, fcc Cu and diamond Si.", "Our list of phases has no other structure of this formula, so none was compared.", "The relaxed crystal is itself among the listed phases, one from the Materials Project."], "values": {"formation_energy_eV_per_atom": -0.721, "energy_above_hull_meV_per_atom": 45, "cohesive_energy_eV_per_atom": 6.14, "band_gap_eV": 0.0, "states_at_fermi_level_per_eV_per_atom": 0.48, "unenhanced_sommerfeld_coefficient_mJ_per_K2_per_mol_of_atoms": 1.13, "density_g_per_cm3": 10.51, "volume_Å3_per_atom": 17.02, "magnetic_order": "none", "formation_energy_with_spin_orbit_eV_per_atom": -0.723, "band_gap_with_spin_orbit_eV": 0.0, "states_at_fermi_level_with_spin_orbit_per_eV_per_atom": 0.48, "dimensions_of_bonding": 3, "is_polar": true, "nearest_neighbours_Å": {"Cu–Si": 2.35, "Si–Si": 2.44, "Hf–Si": 2.69}, "neighbours": {"Hf1": "6 Si (4 at 2.70 and 2 at 2.90 Å), 1 Cu at 2.79 Å and 6 Hf (4 at 3.32 and 2 at 3.46 Å)", "Hf2": "7 Si (4 at 2.70, 1 at 2.78 and 2 at 2.92 Å) and 6 Hf (4 at 3.30 and 2 at 3.46 Å)", "Hf3": "5 Si (1 at 2.69 and 4 at 2.73 Å), 2 Cu at 2.88 Å and 10 Hf at 3.30 to 3.71 Å", "Hf4": "3 Si (1 at 2.70 and 2 at 2.87 Å), 4 Cu at 2.73 Å and 10 Hf at 3.32 to 3.71 Å", "Cu": "2 Si at 2.35 Å (104° apart) and 7 Hf (4 at 2.73, 1 at 2.79 and 2 at 2.88 Å)", "Si1": "2 Cu at 2.35 Å (104° apart) and 7 Hf (4 at 2.73, 1 at 2.78 and 2 at 2.87 Å)", "Si2 and Si3": "2 Si at 2.44 Å (99° apart) and 7 Hf at 2.69 to 2.92 Å"}, "shortest_distances_of_other_pairs_Å": {"Cu–Cu": 3.69}, "lowest_mixture_of_other_formulas": [{"formula": "Hf3Si2", "space_group": "P4/mbm", "share_of_atoms": 0.625, "formation_energy_eV_per_atom": -0.843, "structure_is_from": "the Materials Project"}, {"formula": "HfCuSi", "space_group": "Pnma", "share_of_atoms": 0.375, "formation_energy_eV_per_atom": -0.64, "structure_is_from": "the Materials Project"}], "energy_above_that_mixture_meV_per_atom": 45}, "structure": {"cell": {"a": 3.693, "b": 3.713, "c": 9.929}, "sites": [["Hf", "1a", 0, 0, 0], ["Hf", "1b", 0, 0.5, 0.294], ["Hf", "1c", 0.5, 0, 0.4966], ["Hf", "1d", 0.5, 0.5, 0.7949], ["Cu", "1a", 0, 0, 0.7188], ["Si", "1b", 0, 0.5, 0.5738], ["Si", "1c", 0.5, 0, 0.2257], ["Si", "1d", 0.5, 0.5, 0.0665]], "relaxed_in": "r²SCAN", "before_relaxation": {"source": "a calculated one from the Materials Project", "space_group": "Pmm2", "cell": {"a": 3.726, "b": 3.731, "c": 9.942}, "sites": [["Hf", "1a", 0, 0, 0], ["Hf", "1b", 0, 0.5, 0.2923], ["Hf", "1c", 0.5, 0, 0.4973], ["Hf", "1d", 0.5, 0.5, 0.793], ["Cu", "1a", 0, 0, 0.7194], ["Si", "1b", 0, 0.5, 0.5713], ["Si", "1c", 0.5, 0, 0.2259], ["Si", "1d", 0.5, 0.5, 0.0652]]}}, "notes_on_the_results": {"notes": ["No lower state came from starting with parallel spins."]}, "run_times": {"relaxation_and_ground_state": ["The learned potential PET-MAD, first guess at the structure, which DFT may not use (8 atoms): 10 s on 4 vCPUs (AMD EPYC).", "r²SCAN single point, 5 runs (8 atoms): from 11 s (240 k-points, light settings) to 29 s (240 k-points, spin-polarised, light settings) on 4 vCPUs (AMD EPYC), summing to 1.8 min.", "r²SCAN relaxation (8 atoms, 288 k-points, 5 steps): 14 s on 16 vCPUs (AMD EPYC).", "r²SCAN single point with band energies (8 atoms, 336 k-points, bands at 300 k-points): 17 s on 16 vCPUs (AMD EPYC).", "r²SCAN single point with density of states (8 atoms, 128 k-points, 1,024-point k-mesh for the density of states): 27 s on 4 vCPUs (AMD EPYC).", "r²SCAN+SOC single point with density of states (8 atoms, 128 k-points, 1,024-point k-mesh for the density of states): 39 s on 16 vCPUs (AMD EPYC).", "Together these used 28 vCPU-minutes."]}}